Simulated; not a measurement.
{"formula": "Ag7Au3Al", "space_group": "P3m1", "property": "plasma frequency and Fermi velocity", "method": {"name": "r²SCAN", "program": "The DFT code and BoltzTraP2 26.3.1", "known_error": "In our tests on 28 metals, its plasma frequencies missed the measured ones by 13% in the median and were mostly too high, most of all in the magnets Fe and FeSn, at 1.7 and 2.6 times the measured."}, "notes": ["BoltzTraP2 interpolated the bands from 6569 irreducible k-points. The sums over the Fermi surface are at 300 K, without spin–orbit coupling. The plasma frequency is Drude's, unscreened. All electrons are taken to have one mean free path λ, which isn't calculated. Correlations that make electrons heavier are left out."], "values": {"plasma_frequency_eV": 5.77, "rms_fermi_velocity_1e5_m_per_s": 9.17, "resistivity_times_mean_free_path_1e-16_ohm_m2": 14.6, "lowest_plasma_frequency_eV": 5.68, "highest_plasma_frequency_eV": 5.95, "resistivity_times_mean_free_path_along_best_axis_1e-16_ohm_m2": 13.7, "resistivity_times_mean_free_path_along_worst_axis_1e-16_ohm_m2": 15.0}, "structure": {"cell": {"a": 5.74, "c": 6.966}, "sites": [["Ag", "1a", 0, 0, 0], ["Ag", "3d", 0.4993, 0.5007, 0.0081], ["Ag", "3d", 0.8314, 0.1686, 0.3392], ["Au", "3d", 0.1673, 0.8327, 0.6681], ["Al", "1b", "1/3", "2/3", 0.364]], "relaxed_in": "r²SCAN", "starting_structure": "a calculated one from the Alexandria database"}, "ground_state": {"method": "r²SCAN", "program": "dft", "energy_above_hull_meV_per_atom": 98, "magnetic_order": "none"}, "notes_on_the_results": {"notes": ["The plasma frequency is 5.68 eV in the ab plane and 5.95 along c, with a root mean square of 5.77. On their own k-mesh, these sums have 0.27 states per eV and atom at the Fermi level.", "The resistivity times λ is 15.0 × 10⁻¹⁶ Ω m² in the ab plane and 13.7 along c, with a harmonic mean of 14.6."]}, "run_times": {"this_property": ["r²SCAN single point with band energies (11 atoms, 288 k-points, bands at 55 k-points): 40 s on 4 vCPUs (Intel Xeon).", "r²SCAN single point with band energies, 21 runs (11 atoms, 288 k-points): from 27 s (bands at 131 k-points) to 1.8 min (bands at 730 k-points) on 16 vCPUs, summing to 18 min.", "BoltzTraP2, band interpolation and Boltzmann transport, 5 runs (11 atoms, 5 bands): from 7 s (55 irreducible k-points) to 37 s (2,206 irreducible k-points) on 4 vCPUs (AMD EPYC), summing to 80 s.", "BoltzTraP2, band interpolation and Boltzmann transport (11 atoms, 5 bands, 6,569 irreducible k-points): 2.6 min on 32 vCPUs (AMD EPYC).", "Together these used 6.4 vCPU-hours."]}}